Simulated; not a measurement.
{"formula": "LiIn2AsO6", "space_group": "R3", "property": "spin–orbit splittings at the band edges", "method": {"name": "r²SCAN with spin–orbit coupling", "program": "dft", "known_error": "In our tests on 11 semiconductors with no atom heavier than tellurium, r²SCAN's split-off energies were typically 5% under the measured ones (in Carrier and Wei, arXiv:cond-mat/0403409), while its gaps are usually too narrow, and its spin splittings have had only one test against measurement (Sakano et al., arXiv:1205.3005)."}, "notes": ["The bands, and so the gap, were made self-consistent with spin–orbit coupling, with no atom moved.", "Coordinates of k are in the reciprocal axes of the conventional cell.", "The remaining notes are on the crystal's structure and ground state.", "The gap in r²SCAN is typically 20 to 30% too narrow, by our tests."], "structure": {"cell": {"a": 5.23, "c": 14.025}, "sites": [["Li", "3a", 0, 0, 0], ["In", "3a", 0, 0, 0.2322], ["In", "3a", 0, 0, 0.7416], ["As", "3a", 0, 0, 0.5348], ["O", "9b", 0.0182, 0.7307, 0.6194], ["O", "9b", 0.0553, 0.3554, 0.1326]], "relaxed_in": "r²SCAN", "starting_structure": "a calculated one from the Alexandria database"}, "values": {"r²SCAN_gap_without_the_coupling_eV": 2.69, "r²SCAN_gap_with_the_coupling_eV": 2.69, "valence_top_at": "near k = (0.21, −0.06, 0.33)", "conduction_bottom_at": "Γ", "valence_spin_splitting_meV": 7, "conduction_spin_splitting_meV": 0, "conduction_spin_splitting_coefficient_α_eV_Å": "under 0.05"}, "ground_state": {"method": "r²SCAN", "program": "dft", "energy_above_hull_meV_per_atom": 58, "magnetic_order": "none"}, "notes_on_the_results": {"notes": ["Without the coupling, neither edge is a threefold level that lies clear of the other bands, so no split-off energy is given.", "Spins at the valence edge: the band's two branches lie 7.4 meV apart. The edge is a valley away from the k-points at which time reversal makes them meet, so it has no linear coefficient.", "Spins at the conduction edge: the band's two branches lie within 1 meV of each other. Near Γ they have no splitting that is linear in k, or one with a coefficient under 0.05 eV Å."]}, "run_times": {"this_property": ["r²SCAN+SOC single point with band energies (10 atoms, 98 k-points, with a search for the band edges over many further k-points): 15 s on 16 vCPUs (Intel Xeon)."]}}